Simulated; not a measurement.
{"formula": "CsLiAuSb", "space_group": "R3m", "property": "Mössbauer parameters", "of": {"nucleus": "121Sb"}, "method": {"name": "r²SCAN+rVV10", "program": "dft", "known_error": "In our tests its isomer shifts missed 16 measured ones by 0.5 mm/s on average, and its quadrupole couplings missed 83 measured ones of various elements, three of them Sb's, by 10% in the median."}, "notes": ["The parameters are for atoms at rest. Velocities are for the γ ray of 37.13 keV. The coupling is eQVzz, for the ground level's tabulated quadrupole moment Q of −543 mb (Stone, IAEA, INDC(NDS)-0833, 2021).", "The isomer shift is against InSb, from the density at the nucleus by a straight line that is fitted to the measured shifts of 16 sites. In our tests that line put InSb itself at +0.47 mm/s, and not at zero. How well it ranks similar crystals hasn't been tested.", "Spin–orbit coupling is left out, which can move the gradients at and beside Au and Sb. In our tests it moved some heavy elements' by next to nothing, and Bi's in Bi₂Se₃ by over half.", "The remaining notes are on the crystal's structure and ground state.", "The ground state's two gaps alone don't show whether spin–orbit coupling has inverted the bands."], "caution": "The crystal's structure or ground state is in some doubt; see the notes after the results.", "structure": {"cell": {"a": 4.754, "c": 19.15}, "sites": [["Cs", "3a", 0, 0, 0], ["Li", "3a", 0, 0, 0.174], ["Au", "3a", 0, 0, 0.8151], ["Sb", "3a", 0, 0, 0.4944]], "relaxed_in": "r²SCAN+rVV10", "starting_structure": "a calculated one from the Alexandria database"}, "values": {"sites": {"Sb": {"isomer_shift_mm_per_s": 1.24, "quadrupole_coupling_mm_per_s": 6.87, "Vzz_1e21_V_per_m2": -15.7, "asymmetry": 0, "Vzz_axis": "along c"}}}, "ground_state": {"method": "r²SCAN+rVV10", "program": "dft", "energy_above_hull_meV_per_atom": 42, "magnetic_order": "none"}, "notes_on_the_results": {"notes": ["By Löwdin's projections, Sb's valence shell holds 1.64 s and 4.17 p electrons, of which the p orbital along the axis of Vzz holds 1.50 electrons, and the two across it 1.33 each on average. These counts move charge from anions to cations, so they compare only between sites with like neighbours, and to about 0.03 electron. In our tests an imbalance of under 0.2 electron followed the gradient poorly. In a few test crystals an s electron was worth about −19 mm/s of shift, and a p electron +1.", "The remaining notes are on the crystal's structure and ground state.", "The ground state's bands, in r²SCAN+rVV10, touch or overlap only slightly, and that functional can close a real gap."]}, "run_times": {"this_property": ["r²SCAN+rVV10 single point with electric field gradients, 2 runs (4 atoms): 19 s (4,000 k-points) and 28 s (8,640 k-points) on 16 vCPUs (Intel Xeon).", "r²SCAN+rVV10 single point (4 atoms, 1,936 k-points): 26 s on 4 vCPUs (Intel Xeon).", "Together these used 14 vCPU-minutes."]}}